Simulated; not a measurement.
{"title": "On ScF₃(100) at its fivefold site, SOCl₂ hands one Cl to one Sc atom, and leaves with one of the surface's halogen atoms", "sort": "barrier of a ligand exchange", "process": "A model of a step in thermal atomic layer etching. Materials and reagents are varied systematically, so this pair needn't be a known or workable etch.", "equation": "F* + SOCl₂ → Cl* + SOFCl", "notation": "A star marks what is bound to the surface. Each gas is the one written molecule, though some would condense or form dimers, as those of Al and Ga do strongly.", "surface": "ScF₃(100) at its fivefold site. The reacting atom is one of the top Sc atoms, chosen for its low coordination. It starts with 5 F as neighbours, of which no F is terminal. Only paths that hand the ligand to that atom were searched.", "series": [{"series": "On fluorides and fluorinated surfaces, SOCl₂ hands one Cl to a metal atom, and leaves with one of the surface's halogen atoms", "what_changes": "the surface", "here": "ScF₃(100) at its fivefold site"}, {"series": "On ScF₃(100) at its fivefold site, a reagent hands one Cl to one Sc atom, and leaves with one of the surface's halogen atoms", "what_changes": "the reagent", "here": "SOCl₂"}], "method": {"slab": "The slab was cut from the crystal, at r²SCAN+rVV10's lattice, as a stoichiometric and nonpolar one whose ending the learned potential PET-MAD chose. Both its sides were relaxed in r²SCAN+rVV10 before its lowest atoms were held. For this record DFT relaxed all but the 35 held atoms of the slab's 120 (Sc₃₀F₉₀), in a periodic cell of 12.72 by 12.72 Å at 90° (1.62 nm²) that is 27.5 Å high.", "dft": "Plane-wave PAW DFT, with a cutoff of 570 eV (around which the plane waves fade out), the Γ point alone, Gaussian smearing of 0.02 eV and a dipole correction. Each gas is one molecule in a box, at the same cutoff. Structures were converged on r²SCAN+rVV10's own forces, to 0.03 eV/Å unless a doubt says otherwise, by our optimiser, in which a learned potential only chooses the next point. Each energy is then a single point with a search for lower electronic states, magnetic ones included. The values in HSE06-D3(BJ), rev-vdW-DF2, RPBE and ωB97M-V are such single points on r²SCAN+rVV10's structures, and not those methods' own minima or saddles. RPBE has no dispersion term, so can put a state that dispersion binds, as it does a large adsorbed molecule, far too high.", "search": "Paths were searched with the potential PET-MAD (PET-MAD-S 1.6, learned from r²SCAN without spin), with D3(BJ) added. From 32 choices of reacting atoms it relaxed 212 poses with the bonds half made, tried to climb from 44 of them to saddles, and drove the bonds from 20 other starts, and found 41 paths, repeats included. The choices were of these sorts: S goes to a bridging F of the same Sc atom; S goes to a terminal F that isn't bonded to that Sc atom. 3 of the lowest paths were then tried in DFT. The record gives one that runs downhill from the gas if there is one, and otherwise the lowest, preferring those without side reactions. Each saddle has a negative curvature in DFT, and was followed down on both sides. A lower path, or another reaction altogether, may exist. Any barrier between the gas and the path's start wasn't searched for in DFT. Where a path's products lie above its saddle, it was ranked mostly by their energy in the potential. The potential also searched for deeper bound states, from about 30 starts in which the ligand had already passed. In r²SCAN+rVV10, none had a rise to the products over 0.1 eV above the path's largest.", "zero_point_terms": "They are harmonic, from the vibrations of 12 atoms at and around the reacting bonds, with all the others held.", "warnings": "The optimiser's points go through the program's interface for dynamics, which can warn of a trajectory's energy whenever the search jumps to an unrelated structure. A real change of electronic state at a given structure shows against its single point, and is then listed as a doubt."}, "known_errors": ["This sort missed our check against the temperatures at which chlorosilanes begin to exchange Cl for F on fluoride powders, which tests only an order. Over 14 cases, the path's highest point over the free reagent in r²SCAN+rVV10 put 16 of 22 like pairs (73%) in the measured order, where the mark was 75% and chance gives 50%. No other reagent or sort of surface was tested. Si(CH₃)₄, which doesn't react, lay above SiCl₄ on 5 of the 5 fluorides that have both values, where the mark was 5 of 6. No single step's measured barrier was found.", "A search with twice the effort and another seed led DFT to a highest saddle or a product over 0.1 eV lower in 8 of 28 repeated cases (by up to 1.19 eV), and to another sort of outcome in 3. On bare oxides alone, it found a lower one in 4 of 7. A finer k-mesh changed 14 cases' energies by 0.003 eV on average (0.4% of their mean size), and by at most 0.01.", "Molecules and crystals passed our check of the changes between like cases, against measured or tabulated enthalpies, which include the vibrations that these energies lack. r²SCAN+rVV10's mean errors, with their shares of the enthalpies' mean size, were 0.17 eV (5%) for 19 sublimations of halides, 0.10 eV (9%) for 13 gaseous dimers and adducts, 0.31 eV (33%) for 9 gas reactions that each exchange two to four F for Cl (half of it from InF₃ alone) and 0.33 eV (35%) for 4 reactions that form gaseous acetylacetonates. In the first two groups its values mostly lie above the enthalpies. On r²SCAN+rVV10's structures the four shares were 4, 8, 50 and 52% in HSE06-D3(BJ); 11, 10, 39 and 46% in rev-vdW-DF2; 43, 42, 41 and 53% in RPBE; 4, 5, 35 and 24% in ωB97M-V.", "Energies are electronic ones, extrapolated to no smearing, with no zero-point, thermal or entropy terms and no spin–orbit coupling. They hold for this slab and coverage, and the slab's size wasn't varied for this case."], "reacting_bonds": {"site_and_mechanism": "S goes to a terminal F that isn't bonded to that Sc atom", "bonds_to_form": ["Cl124–Sc23", "S121–F112"], "bonds_to_break": ["S121–Cl124"]}, "outcome": "One saddle was found on the path. The step's largest rise is from the adsorbed complex to the products apart.", "values": [{"quantity": "barrier", "definition": "The energy of the saddle less that of the adsorbed complex. The path itself starts 0.30 eV above the latter, and no barrier between those two was calculated.", "eV": {"r²SCAN+rVV10": 0.82, "HSE06-D3(BJ)": 1.05, "rev-vdW-DF2": 0.8, "RPBE": 1.09, "ωB97M-V": 1.03}, "agreement": "The slab's 4 methods with dispersion span 0.25 eV, or 30% of r²SCAN+rVV10's value.", "zero_point_term_to_add_eV": {"r²SCAN+rVV10": -0.02}}, {"quantity": "saddle's energy from the gas", "definition": "The energy of the saddle less that of the reactants apart. It's negative where the saddle lies below the gas's level.", "eV": {"r²SCAN+rVV10": -0.35, "HSE06-D3(BJ)": -0.14, "rev-vdW-DF2": -0.17, "RPBE": 0.75, "ωB97M-V": -0.27}, "agreement": "The slab's 4 methods with dispersion agree on the sign, and span 0.21 eV, or 60% of r²SCAN+rVV10's value. RPBE, without dispersion, has the opposite sign to r²SCAN+rVV10.", "zero_point_term_to_add_eV": {"r²SCAN+rVV10": 0.01}}, {"quantity": "reverse barrier", "definition": "The energy of the saddle less that of the path's end.", "eV": {"r²SCAN+rVV10": 0.45, "HSE06-D3(BJ)": 0.43, "rev-vdW-DF2": 0.29, "RPBE": 0.03, "ωB97M-V": 0.59}, "agreement": "The slab's 4 methods with dispersion span 0.30 eV, or 67% of r²SCAN+rVV10's value.", "zero_point_term_to_add_eV": {"r²SCAN+rVV10": -0.03}}, {"quantity": "largest rise", "definition": "Each method's own largest rise from one state to a later one, between the reactants and the products, among the states that it calculated. In r²SCAN+rVV10 it's from the adsorbed complex to the products apart.", "eV": {"r²SCAN+rVV10": 1.16, "HSE06-D3(BJ)": 1.22, "rev-vdW-DF2": 1.12, "RPBE": 1.09, "ωB97M-V": 1.13}, "agreement": "The slab's 4 methods with dispersion span 0.10 eV, or 9% of r²SCAN+rVV10's value.", "zero_point_term_to_add_eV": {"r²SCAN+rVV10": -0.02}}, {"quantity": "adsorption energy", "definition": "The energy of the adsorbed complex less that of the reactants apart. It's negative where the gas binds, before it reacts. Only places near the reacting sites were searched.", "eV": {"r²SCAN+rVV10": -1.17, "HSE06-D3(BJ)": -1.19, "rev-vdW-DF2": -0.97, "RPBE": -0.34, "ωB97M-V": -1.31}, "agreement": "The slab's 4 methods with dispersion agree on the sign, and span 0.34 eV, or 29% of r²SCAN+rVV10's value. RPBE, without dispersion, has the same sign as r²SCAN+rVV10.", "zero_point_term_to_add_eV": {"r²SCAN+rVV10": 0.03}}, {"quantity": "reaction energy", "definition": "The energy of the products apart less that of the reactants apart. It's negative where the step releases energy. The surface after was relaxed from this path's end, and may not be in its lowest form.", "eV": {"r²SCAN+rVV10": -0.01, "HSE06-D3(BJ)": 0.02, "rev-vdW-DF2": 0.15, "RPBE": 0.34, "ωB97M-V": -0.17}, "agreement": "The slab's 4 methods with dispersion disagree on the sign, and span 0.32 eV.", "zero_point_term_to_add_eV": {"r²SCAN+rVV10": 0.01}}, {"quantity": "reaction energy before anything leaves", "definition": "The energy of the path's end less that of the reactants apart.", "eV": {"r²SCAN+rVV10": -0.8, "HSE06-D3(BJ)": -0.57, "rev-vdW-DF2": -0.46, "RPBE": 0.72, "ωB97M-V": -0.87}, "agreement": "The slab's 4 methods with dispersion agree on the sign, and span 0.41 eV, or 51% of r²SCAN+rVV10's value. RPBE, without dispersion, has the opposite sign to r²SCAN+rVV10.", "zero_point_term_to_add_eV": {"r²SCAN+rVV10": 0.04}}, {"quantity": "desorption energy of what leaves", "definition": "The energy of the products apart less that of the path's end. It includes the surface's relaxation afterwards, and no barrier to it was searched for.", "eV": {"r²SCAN+rVV10": 0.79, "HSE06-D3(BJ)": 0.6, "rev-vdW-DF2": 0.61, "RPBE": -0.38, "ωB97M-V": 0.69}, "agreement": "The slab's 4 methods with dispersion agree on the sign, and span 0.19 eV, or 24% of r²SCAN+rVV10's value. RPBE, without dispersion, has the opposite sign to r²SCAN+rVV10.", "zero_point_term_to_add_eV": {"r²SCAN+rVV10": -0.03}}], "rate_constants": {"about": "log₁₀ of rates in s⁻¹ over one saddle at one site, by harmonic transition-state theory. Each takes its method's energies, and r²SCAN+rVV10's quantum vibrations of the atoms that the zero-point terms cover, with those under 50 cm⁻¹ raised to that. The spread is that of the methods with dispersion. It isn't the whole error, since tunnelling, other paths, anharmonic motion and the other atoms' entropy are left out. None is given where a barrier is too low for the theory, or from a molecule that the method binds by under 3kT. They haven't been checked against measurements, and aren't rates of growth or etching.", "tables": [{"of": "From the gas over the saddle. It's for a free site and an ideal gas at 1 Torr, and holds while adsorbed molecules mostly desorb again. None is given where they would mostly fill the site. The products lie above this saddle, so the whole step can be far slower.", "rates": [{"celsius": 150, "log10_per_second": {"r²SCAN+rVV10": null, "HSE06-D3(BJ)": null, "rev-vdW-DF2": 1.4, "RPBE": -9.6, "ωB97M-V": null}}, {"celsius": 250, "log10_per_second": {"r²SCAN+rVV10": 2.9, "HSE06-D3(BJ)": 0.9, "rev-vdW-DF2": 1.2, "RPBE": -7.7, "ωB97M-V": 2.2}, "spread_in_decades": 2.0}, {"celsius": 350, "log10_per_second": {"r²SCAN+rVV10": 2.5, "HSE06-D3(BJ)": 0.8, "rev-vdW-DF2": 1.0, "RPBE": -6.4, "ωB97M-V": 1.9}, "spread_in_decades": 1.7}]}, {"of": "From the adsorbed complex over the saddle. The molecule can desorb instead, so this doesn't rank gases by how readily they react. The products lie above this saddle, so the whole step can be far slower.", "rates": [{"celsius": 150, "log10_per_second": {"r²SCAN+rVV10": 2.6, "HSE06-D3(BJ)": -0.1, "rev-vdW-DF2": 2.8, "RPBE": -0.6, "ωB97M-V": 0.1}, "spread_in_decades": 2.9}, {"celsius": 250, "log10_per_second": {"r²SCAN+rVV10": 4.5, "HSE06-D3(BJ)": 2.3, "rev-vdW-DF2": 4.7, "RPBE": 1.9, "ωB97M-V": 2.4}, "spread_in_decades": 2.4}, {"celsius": 350, "log10_per_second": {"r²SCAN+rVV10": 5.7, "HSE06-D3(BJ)": 3.9, "rev-vdW-DF2": 5.9, "RPBE": 3.6, "ωB97M-V": 4.0}, "spread_in_decades": 2.0}]}, {"of": "Backwards from the path's end over the saddle. The molecule can desorb instead, so this doesn't rank gases by how readily they react.", "rates": [{"celsius": 150, "log10_per_second": {"r²SCAN+rVV10": 8.2, "HSE06-D3(BJ)": 8.5, "rev-vdW-DF2": 10.1, "RPBE": null, "ωB97M-V": 6.5}, "spread_in_decades": 3.6}, {"celsius": 250, "log10_per_second": {"r²SCAN+rVV10": 9.3, "HSE06-D3(BJ)": 9.5, "rev-vdW-DF2": 10.8, "RPBE": null, "ωB97M-V": 7.9}, "spread_in_decades": 2.9}, {"celsius": 350, "log10_per_second": {"r²SCAN+rVV10": 10.0, "HSE06-D3(BJ)": 10.1, "rev-vdW-DF2": 11.2, "RPBE": null, "ωB97M-V": 8.8}, "spread_in_decades": 2.4}]}]}, "notes": ["The potential also found a route to the products apart with no saddle, whose top it puts at +0.0 eV, so the gas may be able to leave without crossing this one."], "states": {"about": "All of these are r²SCAN+rVV10's, unless a key names another method. An atom's number is its place in the cell, and a bonded neighbour is any atom within about 1.3 times the sum of the covalent radii, which at a saddle can be a mere contact. Energies count from the surface before the step, with any arriving gas far away. An imaginary wavenumber is from DFT's curvature along a direction that the optimiser's model gave, so its size is a lower limit. Stiff vibrations are the harmonic ones above 1300 cm⁻¹, of the atoms around the reacting bonds alone. A slab's gap and edges are those of the whole thin slab at its k-points, surface states and underside included, so they aren't the material's own. Where a molecule has no bound empty level, its LUMO is a state of its box. The dipole is the whole cell's, and is positive where its positive end is on top.", "in_order": [{"state": "the surface before the step", "is": "a minimum", "bonded_neighbours_Å": {"Sc23": "F70 1.92, F97 1.98, F98 1.99, F99 1.99, F92 1.99", "F112": "Sc24 1.83"}, "bader_charges_e": {"Sc23": 2.27, "F112": -0.69}, "gap_eV": {"r²SCAN+rVV10": 5.96, "HSE06-D3(BJ)": 7.66}, "band_edges_from_the_vacuum_eV": {"r²SCAN+rVV10": {"highest_filled": -10.08, "lowest_empty": -4.12}, "HSE06-D3(BJ)": {"highest_filled": -11.18, "lowest_empty": -3.52}}, "dipole_e_Å": 0.01}, {"state": "the arriving gas", "is": "a molecule of SOCl₂", "lengths_Å": {"S121–Cl124": 2.09}, "bonded_neighbours_Å": {"S121": "O122 1.44, Cl123 2.09, Cl124 2.09", "Cl124": "S121 2.09"}, "bader_charges_e": {"S121": 1.76, "Cl124": -0.27}, "homo_lumo_gap_eV": {"r²SCAN+rVV10": 4.44, "HSE06-D3(BJ)": 5.38}}, {"state": "the adsorbed complex", "is": "a minimum off the path, the lowest that was found with the gas whole, which may lie at another site", "energy_eV": -1.17, "lengths_Å": {"S121–Cl124": 2.04, "O122–Sc23": 2.15, "S121–Sc23": 3.57}, "bonded_neighbours_Å": {"Sc23": "F70 1.97, F97 2.01, F98 2.01, F99 2.02, F92 2.02, O122 2.15", "S121": "O122 1.47, Cl123 2.04, Cl124 2.04", "O122": "S121 1.47, Sc23 2.15", "Cl124": "S121 2.04"}, "bader_charges_e": {"Sc23": 2.28, "S121": 1.78, "O122": -1.33, "Cl124": -0.2, "sum over the atoms from the gas": 0.06}, "gap_eV": {"r²SCAN+rVV10": 4.73, "HSE06-D3(BJ)": 5.75}, "dipole_e_Å": 0.66, "other_bonds_since_the_reactants": "Sc23–O122 formed"}, {"state": "the path's start", "is": "a minimum", "energy_eV": -0.87, "lengths_Å": {"Cl124–Sc23": 2.7, "S121–F112": 2.7, "S121–Cl124": 2.24}}, {"state": "the saddle", "is": "a saddle", "energy_eV": -0.35, "lengths_Å": {"Cl124–Sc23": 2.45, "S121–F112": 2.14, "S121–Cl124": 2.79}, "angles_deg": {"S121–Cl124–Sc23": 96, "Cl124–S121–F112": 113}, "imaginary_wavenumber_per_cm": 94, "bonded_neighbours_Å": {"Sc23": "F97 2.00, F98 2.01, F70 2.03, F92 2.03, F99 2.08, Cl124 2.45", "F112": "Sc24 1.99, S121 2.14", "S121": "O122 1.43, Cl123 2.01, F112 2.14", "Cl124": "Sc23 2.45"}, "bader_charges_e": {"Sc23": 2.24, "F112": -0.66, "S121": 1.93, "Cl124": -0.59}, "gap_eV": {"r²SCAN+rVV10": 2.32, "HSE06-D3(BJ)": 3.15}, "dipole_e_Å": 0.53}, {"state": "the path's end", "is": "a minimum", "energy_eV": -0.8, "lengths_Å": {"Cl124–Sc23": 2.37, "S121–F112": 1.93, "S121–Cl124": 3.11}, "bonded_neighbours_Å": {"Sc23": "F97 2.01, F98 2.01, F70 2.05, F92 2.06, F99 2.10, Cl124 2.37", "F112": "S121 1.93, Sc24 2.10", "S121": "O122 1.46, F112 1.93, Cl123 1.99", "Cl124": "Sc23 2.37"}, "bader_charges_e": {"Sc23": 2.23, "F112": -0.64, "S121": 2.02, "Cl124": -0.68}, "gap_eV": {"r²SCAN+rVV10": 2.8, "HSE06-D3(BJ)": 3.78}, "dipole_e_Å": 0.54, "other_bonds_since_the_reactants": "Sc21–O122 formed"}, {"state": "the surface after the step", "is": "a minimum", "lengths_Å": {"Cl124–Sc23": 2.66}, "bonded_neighbours_Å": {"Sc23": "F70 1.98, F98 2.00, F92 2.00, F97 2.05, F99 2.08, Cl124 2.66", "Cl124": "Sc24 2.51, Sc23 2.66"}, "bader_charges_e": {"Sc23": 2.26, "Cl124": -0.7}, "gap_eV": {"r²SCAN+rVV10": 4.98, "HSE06-D3(BJ)": 6.31}, "band_edges_from_the_vacuum_eV": {"r²SCAN+rVV10": {"highest_filled": -8.9, "lowest_empty": -3.92}, "HSE06-D3(BJ)": {"highest_filled": -9.6, "lowest_empty": -3.29}}, "dipole_e_Å": 0.19, "other_bonds_since_the_reactants": "Sc24–Cl124 formed"}, {"state": "the leaving gas", "is": "a molecule of SOClF", "lengths_Å": {"S121–F112": 1.61}, "stiff_vibrations_per_cm": [1303], "bonded_neighbours_Å": {"F112": "S121 1.61", "S121": "O122 1.43, F112 1.61, Cl123 2.09"}, "bader_charges_e": {"F112": -0.67, "S121": 2.22}, "homo_lumo_gap_eV": {"r²SCAN+rVV10": 5.14, "HSE06-D3(BJ)": 6.18}}]}, "structures": {"about": "Positions in Å of the reacting groups and the atoms that hold them, with the vacuum along +z. The minima and saddles are r²SCAN+rVV10's. The slab is periodic in its plane, so two bonded atoms may be printed a cell apart.", "the path's start": "Sc21 11.44 -3.82 15.91; Sc23 8.91 1.25 15.97; Sc24 7.62 -2.56 16.33; F70 8.85 1.38 14.01; F92 10.80 0.59 15.99; F97 9.55 3.13 16.19; F98 7.03 1.87 16.17; F99 8.29 -0.66 15.99; F112 7.59 -2.29 18.17; S121 9.51 -0.86 19.43; O122 10.32 -1.50 18.44; Cl123 10.75 -0.19 20.92; Cl124 8.97 1.17 18.66", "the saddle": "Sc21 11.44 -3.81 15.92; Sc23 8.95 1.30 16.05; Sc24 7.59 -2.56 16.24; F70 8.75 1.27 14.04; F92 10.83 0.59 15.76; F97 9.55 3.20 15.93; F98 7.03 1.88 16.21; F99 8.27 -0.67 16.13; F112 7.92 -2.57 18.20; S121 9.70 -1.49 18.69; O122 10.76 -2.45 18.62; Cl123 9.18 -1.31 20.62; Cl124 9.42 1.28 18.46", "the path's end": "Sc21 11.45 -3.81 15.91; Sc23 8.90 1.30 16.07; Sc24 7.64 -2.53 16.16; F70 8.85 1.34 14.02; F92 10.84 0.63 15.88; F97 9.54 3.20 16.04; F98 6.98 1.92 16.04; F99 8.25 -0.68 15.86; F112 8.52 -2.40 18.07; S121 10.33 -1.76 18.23; O122 11.00 -3.03 17.99; Cl123 10.26 -1.59 20.21; Cl124 8.95 1.02 18.42"}, "run_times": ["search for a molecule's low forms with the learned potential OrbMol-v2, 2 runs (4 atoms): 10 to 12 s each on 8 vCPUs (AMD EPYC).", "search for the step's paths with the learned potential PET-MAD and D3(BJ) (124 atoms): 6,253 s on 16 vCPUs (AMD EPYC).", "r²SCAN+rVV10 relaxation, with the learned potential PET-MAD choosing the steps, 12 runs (120 to 124 atoms): 54 to 170 s each on 16 vCPUs (AMD EPYC, Intel Xeon).", "r²SCAN+rVV10 single point, with a search for lower electronic states, 15 runs (120 to 124 atoms): 88 to 253 s each on 16 vCPUs (AMD EPYC, AMD EPYC 9755, Intel Xeon, Intel Xeon 6975P-C).", "r²SCAN+rVV10 relaxation of a molecule in the DFT code, with the learned potential PET-MAD choosing the steps, 3 runs (4 atoms): 16 to 30 s each on 8 vCPUs (AMD EPYC, Intel Xeon).", "r²SCAN+rVV10 single point of a molecule in the DFT code, with a search for lower electronic states, 5 runs (4 atoms): 19 to 64 s each on 8 vCPUs (AMD EPYC, AMD EPYC 9755).", "r²SCAN+rVV10 search for saddles and their ends in the DFT code, with the learned potential PET-MAD choosing the steps (124 atoms): 1,197 s on 16 vCPUs (Intel Xeon).", "rev-vdW-DF2 single point of a molecule in the DFT code, with a search for lower electronic states, 4 runs (4 atoms): 14 to 41 s each on 8 vCPUs (AMD EPYC).", "RPBE single point of a molecule in the DFT code, with a search for lower electronic states, 4 runs (4 atoms): 9 to 23 s each on 8 vCPUs (AMD EPYC).", "HSE06-D3(BJ) single point of a molecule in the DFT code, with a search for lower electronic states, 4 runs (4 atoms): 22 to 52 s each on 8 vCPUs (AMD EPYC).", "ωB97M-V single point of a molecule in the DFT code, with a search for lower electronic states, 4 runs (4 atoms): 43 to 164 s each on 8 vCPUs (AMD EPYC).", "rev-vdW-DF2 single point, with a search for lower electronic states, 3 runs (120 atoms): 55 to 143 s each on 16 vCPUs (AMD EPYC, Intel Xeon).", "RPBE single point, with a search for lower electronic states, 3 runs (120 atoms): 38 to 67 s each on 16 vCPUs (AMD EPYC, Intel Xeon).", "HSE06-D3(BJ) single point, with a search for lower electronic states (120 atoms): 437 s on 16 vCPUs (AMD EPYC).", "ωB97M-V single point, with a search for lower electronic states (120 atoms): 2,180 s on 16 vCPUs (Intel Xeon).", "rev-vdW-DF2 single points on 4 structures in the DFT code, with a search for lower electronic states (124 atoms): 373 s on 16 vCPUs (Intel Xeon 6975P-C).", "RPBE single points on 4 structures in the DFT code, with a search for lower electronic states (124 atoms): 256 s on 16 vCPUs (AMD EPYC 9755).", "HSE06-D3(BJ) single points on 4 structures in the DFT code, with a search for lower electronic states (124 atoms): 74 s on one H100.", "ωB97M-V single points on 4 structures in the DFT code, with a search for lower electronic states (124 atoms): 233 s on one H100.", "r²SCAN+rVV10 force constants by finite differences in the DFT code, 5 runs (120 to 124 atoms): 665 to 1,529 s each on 16 vCPUs (AMD EPYC, Intel Xeon).", "r²SCAN+rVV10 force constants by finite differences in the DFT code, 2 runs (4 atoms): 74 to 127 s each on 8 vCPUs (AMD EPYC).", "search for bound states with the learned potential PET-MAD and D3(BJ) (124 atoms): 401 s on 16 vCPUs (AMD EPYC).", "HSE06-D3(BJ) single point, with a search for lower electronic states (120 atoms): 24 s on one H100.", "ωB97M-V single point, with a search for lower electronic states, 2 runs (120 atoms): 54 to 58 s each on one H200.", "search for low forms with the learned potential PET-MAD and D3(BJ) (120 atoms): 970 s on 16 vCPUs (AMD EPYC).", "HSE06-D3(BJ) single point, with a search for lower electronic states (120 atoms): 16 s on one H200.", "r²SCAN+rVV10 relaxation of a molecule in the DFT code, with the learned potential OrbMol-v2 choosing the steps, 2 runs (4 atoms): 31 to 32 s each on 16 vCPUs (AMD EPYC)."]}